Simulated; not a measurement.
{"formula": "ZrCuSn", "space_group": "P6_3/mmc", "property": "plasma frequency and Fermi velocity", "method": {"name": "r²SCAN", "program": "The DFT code and BoltzTraP2 26.3.1", "known_error": "In our tests on 28 metals, its plasma frequencies missed the measured ones by 13% in the median and were mostly too high, most of all in the magnets Fe and FeSn, at 1.7 and 2.6 times the measured."}, "notes": ["BoltzTraP2 interpolated the bands from 2415 irreducible k-points. The sums over the Fermi surface are at 300 K, without spin–orbit coupling. The plasma frequency is Drude's, unscreened. All electrons are taken to have one mean free path λ, which isn't calculated. Correlations that make electrons heavier are left out."], "caution": "The crystal's structure or ground state is in some doubt; see the notes after the results.", "values": {"plasma_frequency_eV": 3.28, "rms_fermi_velocity_1e5_m_per_s": 4.79, "resistivity_times_mean_free_path_1e-16_ohm_m2": 22.9, "lowest_plasma_frequency_eV": 2.23, "highest_plasma_frequency_eV": 4.74, "resistivity_times_mean_free_path_along_best_axis_1e-16_ohm_m2": 11.7, "resistivity_times_mean_free_path_along_worst_axis_1e-16_ohm_m2": 44.3}, "structure": {"cell": {"a": 4.452, "c": 6.503}, "sites": [["Zr", "2a", 0, 0, 0], ["Cu", "2c", "1/3", "2/3", 0.25], ["Sn", "2d", "1/3", "2/3", 0.75]], "relaxed_in": "r²SCAN", "starting_structure": "a calculated one from the Open Quantum Materials Database"}, "ground_state": {"method": "r²SCAN", "program": "dft", "energy_above_hull_meV_per_atom": 20, "magnetic_order": "none"}, "notes_on_the_results": {"notes": ["The plasma frequency is 2.23 eV in the ab plane and 4.74 along c, with a root mean square of 3.28. On their own k-mesh, these sums have 0.33 states per eV and atom at the Fermi level.", "The resistivity times λ is 44.3 × 10⁻¹⁶ Ω m² in the ab plane and 11.7 along c, with a harmonic mean of 22.9.", "The remaining notes are on the crystal's structure and ground state.", "The crystal lies 20 meV per atom above another structure of this formula, one from the Materials Project in space group Pnma."]}, "run_times": {"this_property": ["r²SCAN single point with band energies, 6 runs (6 atoms, 486 k-points): from 12 s (bands at 64 k-points) to 40 s (bands at 320 k-points) on 4 vCPUs (Intel Xeon), summing to 2.7 min.", "r²SCAN single point with band energies, 4 runs (6 atoms, 486 k-points): from 6 s (bands at 384 k-points) to 17 s (bands at 1,208 k-points) on 16 vCPUs (Intel Xeon), summing to 48 s.", "BoltzTraP2, band interpolation and Boltzmann transport, 5 runs (6 atoms): from 4 s (5 bands, 64 irreducible k-points) to 46 s (6 bands, 2,415 irreducible k-points) on 4 vCPUs (Intel Xeon), summing to 77 s.", "Together these used 29 vCPU-minutes."]}}